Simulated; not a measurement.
{"formula": "CsCr(SO4)2", "space_group": "P-3", "property": "effective masses", "method": {"name": "r²SCAN+U without spin–orbit coupling or phonons, as the bare bands' conductivity masses, averaged over each edge's carriers at 300 K", "program": "The DFT code and BoltzTraP2 26.3.1"}, "notes": ["A carrier's mass is the harmonic mean over directions.", "The distance to the next band is the least at one k-point, among the states within 0.1 eV of the edge.", "A density-of-states mass is that of one band with both spins which would hold as many carriers.", "The moments are held in their order, which a real crystal may have lost at 300 K. Another order, even of nearly the same energy, can halve or double a heavy mass.", "Values are capped at 50 mₑ. A heavier mass is only rough, and the interpolation's noise can make it far too light.", "These masses can depend strongly on the U, and with the same U two codes differed by a quarter in one of our tests. Real carriers in such a crystal may hop as small polarons, which are left out.", "Coordinates of k are in the reciprocal axes of the conventional cell.", "The remaining notes are on the crystal's structure and ground state.", "In our tests on oxides, the gap in r²SCAN with a U missed measured ones by 0.5 eV on average, and was about as often too wide as too narrow.", "r²SCAN+U can choose the wrong magnetic order, or give one to a crystal that really has none."], "caution": "Some of these results are doubtful; see the notes after them.", "structure": {"cell": {"a": 4.839, "c": 8.882}, "sites": [["Cs", "1a", 0, 0, 0], ["Cr", "1b", 0, 0, 0.5], ["S", "2d", "1/3", "2/3", 0.313], ["O", "2d", "1/3", "2/3", 0.1494], ["O", "6g", 0.0667, 0.3579, 0.3684]], "relaxed_in": "r²SCAN+U (U = 1 eV on Cr)", "starting_structure": "a calculated one from the Open Quantum Materials Database"}, "values": {"electron_mass_mₑ": "over 50", "electron_masses_by_direction_mₑ": {"in the ab plane": 44, "along c": "over 50"}, "electron_density_of_states_mass_mₑ": 26, "effective_density_of_conduction_states_at_300_K_per_cm3": 3.3e+21, "conduction_bottom_at": "near k = (0.27, −0.13, 0.33)", "distance_to_the_next_conduction_band_of_its_spin_eV": 0.0, "distance_to_the_conduction_bottom_of_the_other_spin_eV": 0.81, "hole_mass_mₑ": 14, "hole_masses_by_direction_mₑ": {"in the ab plane": 10, "along c": "over 50"}, "hole_density_of_states_mass_mₑ": 13, "effective_density_of_valence_states_at_300_K_per_cm3": 1.2e+21, "valence_top_at": "L", "distance_to_the_next_valence_band_of_its_spin_eV": 0.15, "distance_to_the_valence_top_of_the_other_spin_eV": 0.72}, "ground_state": {"method": "r²SCAN+U", "program": "dft", "energy_above_hull_meV_per_atom": 0, "magnetic_order": "ferromagnetic", "kind_of_order_is_decided_in_this_method": false}, "notes_on_the_results": {"notes": ["Electrons, whose edge lies at a point near k = (0.27, −0.13, 0.33): 44.2 mₑ in the ab plane and 190 along c, with a harmonic mean of 59. Their density-of-states mass, that of one band with both spins which would hold as many carriers as all their valleys do, is 26.1 mₑ. At the edge's own wavevector, the next band of its spin lies 0.03 eV higher. Among the states within 0.1 eV of the edge, that vertical distance falls to zero. The other spin's edge lies about 0.81 eV higher.", "Holes, whose edge lies at L: 10.2 mₑ in the ab plane and 63 along c, with a harmonic mean of 14.2. Their density-of-states mass, that of one band with both spins which would hold as many carriers as all their valleys do, is 12.9 mₑ. At the edge's own wavevector, the next band of its spin lies 0.17 eV lower. Among the states within 0.1 eV of the edge, that vertical distance falls to about 0.15 eV. The other spin's edge lies about 0.72 eV lower.", "The remaining notes are on the crystal's structure and ground state.", "The magnetic order is undecided, since the lowest states are too close to rank with confidence."], "on_the_method": {"known_error": "We have no test on magnets or on bands as narrow as its electrons' and holes', whose masses depend strongly on the functional and the U, and whose real carriers often hop as small polarons."}}, "run_times": {"this_property": ["r²SCAN+U single point with band energies, 5 runs (12 atoms, 8×8×8 k-mesh, spin-polarised): from 18 s (bands at 1 k-point) to 59 s (bands at 320 k-points) on 16 vCPUs (Intel Xeon), summing to 2.8 min.", "BoltzTraP2, band interpolation and Boltzmann transport (12 atoms, 5 bands, 316 irreducible k-points): 4 s on 4 vCPUs (AMD EPYC).", "Together these used 44 vCPU-minutes."]}}